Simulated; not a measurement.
{"formula": "BaV2O6", "space_group": "P2_1/c", "property": "lattice thermal conductivity", "of": {"temperature_K": 300}, "method": {"name": "harmonic phonons by finite displacements in r²SCAN", "program": "Our DFT code for the forces and phonopy 4.13 for the interpolation, with our own scripts for the force constants and sums", "known_error": "In our tests of r²SCAN, 11 of 136 crystals with a measured structure had an imaginary mode, and in 7 crystals whose lowest mode was at 20i to 73i cm⁻¹, VASP's lay within 9 cm⁻¹ of it."}, "notes": ["Wavevectors q are in the reciprocal axes of the conventional cell.", "The remaining notes are on the crystal's structure and ground state.", "In our tests on thirteen oxides of pentavalent V, the gap in r²SCAN was from 13% narrower than the measured one to 30% wider, and more often wider."], "structure": {"cell": {"a": 4.563, "b": 5.302, "c": 9.934, "beta": 93.85}, "sites": [["Ba", "2a", 0, 0, 0], ["V", "4e", 0.4071, 0.029, 0.3559], ["O", "4e", 0.0488, 0.0395, 0.3491], ["O", "4e", 0.4886, 0.6551, 0.716], ["O", "4e", 0.4976, 0.7182, 0.9766]], "relaxed_in": "r²SCAN", "starting_structure": "a guess, made by putting other elements into another crystal's structure, and relaxing or resizing it with learned potentials"}, "values": {"conductivity_W_per_m_K": null}, "ground_state": {"method": "r²SCAN", "program": "our DFT code", "energy_above_hull_meV_per_atom": 26, "magnetic_order": "none"}, "notes_on_the_results": {"notes": ["No conductivity was calculated, since the Boltzmann equation needs every phonon to be real.", "There are imaginary modes at 2 of the 8 wavevectors that were calculated. The lowest calculated mode is 27i cm⁻¹ at q = (1/2, 0, 0). It has 65% of its kinetic energy on Ba, 21% on O and 15% on V. So the crystal would distort at 0 K, unless zero-point motion prevents it. Heat can make such a structure stable, which harmonic phonons can't show.", "The remaining notes are on the crystal's structure and ground state.", "The crystal lies 26 meV per atom above another structure of this formula, one from the Materials Project in space group C222."]}, "run_times": {"this_property": ["Our DFT code, r²SCAN single point, 31 runs (18 atoms, 64 k-points): 21 to 36 s each on 4 vCPUs (AMD EPYC), summing to 13 min.", "Our DFT code, r²SCAN single point, 101 runs (36 atoms, 32 k-points): 10 to 23 s each on 16 vCPUs (AMD EPYC), summing to 28 min.", "Our DFT code, r²SCAN DFPT permittivity and Born charges with their ground state (18 atoms, 64 k-points, further k-points of its own for the field's response): 17 s on 16 vCPUs (AMD EPYC).", "phonopy, phonon spectrum and thermal properties from given force constants (18 atoms): 6 s on 4 vCPUs (AMD EPYC).", "phonopy, phonon density of states from given force constants (18 atoms): 5 s on 4 vCPUs (Intel Xeon).", "Together these used 8.5 vCPU-hours."]}}